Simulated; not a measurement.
{"formula": "PdCd", "space_group": "P4/mmm", "property": "plasma frequency and Fermi velocity", "method": {"name": "r²SCAN", "program": "The DFT code and BoltzTraP2 26.3.1", "known_error": "In our tests on 28 metals, its plasma frequencies missed the measured ones by 13% in the median and were mostly too high, most of all in the magnets Fe and FeSn, at 1.7 and 2.6 times the measured."}, "notes": ["BoltzTraP2 interpolated the bands from 504 irreducible k-points. The sums over the Fermi surface are at 300 K, without spin–orbit coupling. The plasma frequency is Drude's, unscreened. All electrons are taken to have one mean free path λ, which isn't calculated. Correlations that make electrons heavier are left out."], "values": {"plasma_frequency_eV": 7.17, "rms_fermi_velocity_1e5_m_per_s": 12.0, "resistivity_times_mean_free_path_1e-16_ohm_m2": 11.8, "lowest_plasma_frequency_eV": 6.32, "highest_plasma_frequency_eV": 8.63, "resistivity_times_mean_free_path_along_best_axis_1e-16_ohm_m2": 8.55, "resistivity_times_mean_free_path_along_worst_axis_1e-16_ohm_m2": 14.6}, "structure": {"cell": {"a": 3.031, "c": 3.679}, "sites": [["Pd", "1a", 0, 0, 0], ["Cd", "1d", 0.5, 0.5, 0.5]], "relaxed_in": "r²SCAN", "starting_structure": "a measured one from the Crystallography Open Database"}, "ground_state": {"method": "r²SCAN", "program": "dft", "energy_above_hull_meV_per_atom": 0, "magnetic_order": "none"}, "notes_on_the_results": {"notes": ["The plasma frequency is 6.32 eV in the ab plane and 8.63 along c, with a root mean square of 7.17. On their own k-mesh, these sums have 0.23 states per eV and atom at the Fermi level.", "The resistivity times λ is 14.6 × 10⁻¹⁶ Ω m² in the ab plane and 8.55 along c, with a harmonic mean of 11.8."]}, "run_times": {"this_property": ["r²SCAN single point with band energies, 3 runs (2 atoms, 1,296 k-points): from 6 s (bands at 205 k-points) to 8 s (bands at 320 k-points) on 4 vCPUs (AMD EPYC), summing to 20 s.", "BoltzTraP2, band interpolation and Boltzmann transport, 2 runs (2 atoms, 2 bands): 6 s (205 irreducible k-points) and 6 s (504 irreducible k-points) on 4 vCPUs (AMD EPYC).", "Together these used 2.1 vCPU-minutes."]}}